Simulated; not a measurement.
{"material": "amorphous Sb₂₄Ge₁₈S₅₈", "nominal_atomic_percent": {"Ge": 18.0, "S": 58.0, "Sb": 24.0}, "how_its_cells_were_made": "A learned potential (a NEP) cooled 6 melts of about 100 atoms (starting temperature 1200 K) at 0.7 K/ps, under 0.3 GPa, and another, PET-MAD, annealed them. VASP, in r²SCAN+rVV10 without spin, then relaxed each glass's atoms and volume at 0 K. The melts were cooled under a load, which was chosen to bring six trial glasses near their measured densities. So fast a quench leaves more disorder than a real glass has, and the composition may really crystallise or unmix.", "cell": "Number 4 of 6. One cell's values scatter about the glass's.", "atoms_in_the_cell": {"Ge": 18, "S": 58, "Sb": 24}, "structure": {"method": "A learned potential's quench, last relaxed in r²SCAN+rVV10 by our DFT code.", "cubic_cell_side_angstrom": 14.069, "positions_angstrom": {"Ge": [[6.04, 8.85, 12.24], [6.8, 10.8, 8.82], [9.48, 9.77, 3.05], [4.18, 11.36, 5.69], [10.32, 6.22, 12.8], [7.47, 12.48, 12.02], [7.56, 7.06, 10.62], [13.66, 6.89, 12.21], [1.36, 10.62, 6.74], [4.32, 7.81, 1.06], [2.67, 0.4, 4.57], [0.61, 12.94, 10.43], [0.17, 6.56, 6.45], [13.53, 9.85, 11.61], [11.92, 9.18, 6.23], [5.84, 6.22, 3.87], [4.68, 0.58, 13.52], [4.91, 2.43, 9.01]], "S": [[4.62, 7.8, 10.63], [5.97, 6.92, 13.83], [0.52, 11.13, 1.42], [2.71, 6.43, 1.62], [0.21, 8.7, 13.39], [4.62, 13.35, 4.67], [3.1, 12.8, 13.47], [2.45, 0.11, 10.3], [13.4, 13.5, 8.68], [8.51, 10.9, 13.23], [13.45, 9.77, 4.73], [13.87, 13.67, 12.39], [0.49, 5.92, 4.33], [8.96, 10.29, 9.19], [5.54, 8.26, 2.88], [3.45, 11.26, 7.78], [6.77, 4.89, 10.92], [12.71, 2.46, 6.79], [1.16, 10.79, 10.5], [6.36, 4.34, 2.83], [9.86, 9.93, 5.68], [3.27, 2.53, 4.87], [12.08, 7.05, 6.86], [10.76, 7.85, 3.49], [7.54, 7.19, 8.33], [1.43, 5.76, 11.76], [10.51, 4.55, 4.33], [1.8, 0.13, 2.53], [13.68, 2.7, 10.55], [12.8, 8.05, 10.48], [8.99, 4.83, 13.87], [7.78, 6.62, 4.89], [4.13, 5.91, 5.2], [11.09, 2.05, 13.1], [4.94, 1.02, 1.81], [4.44, 0.69, 7.72], [9.25, 1.51, 5.94], [3.78, 9.63, 14.02], [2.37, 10.74, 4.6], [12.17, 10.43, 8.04], [5.54, 3.39, 13.65], [11.9, 11.24, 12.08], [11.28, 10.93, 2.06], [1.09, 13.73, 5.94], [6.03, 3.69, 7.56], [6.11, 1.61, 10.69], [9.83, 6.46, 10.65], [9.08, 13.59, 10.93], [3.2, 3.54, 9.97], [0.54, 4.95, 7.95], [1.8, 8.02, 6.85], [12.9, 0.44, 1.34], [5.85, 11.81, 10.61], [9.54, 1.54, 2.21], [7.12, 12.13, 6.99], [6.8, 13.59, 13.78], [12.36, 5.32, 13.04], [10.33, 8.13, 13.95]], "Sb": [[5.53, 1.87, 5.86], [1.31, 1.54, 11.98], [6.54, 10.18, 5.48], [5.58, 8.61, 7.84], [10.58, 0.09, 0.54], [8.98, 6.25, 2.75], [2.2, 7.49, 10.17], [10.05, 9.54, 11.88], [4.3, 3.35, 1.72], [11.58, 2.65, 3.05], [9.36, 3.92, 6.4], [13.79, 12.87, 3.0], [2.46, 7.4, 4.07], [10.06, 11.68, 7.5], [11.74, 1.18, 10.78], [3.13, 11.63, 1.44], [9.81, 3.19, 9.8], [8.65, 2.85, 12.45], [11.55, 0.86, 5.37], [0.64, 1.37, 7.77], [7.99, 0.94, 9.2], [12.9, 9.14, 2.33], [2.95, 5.44, 8.29], [4.77, 5.25, 12.26]]}}, "density": {"method": "The volume that VASP's r²SCAN+rVV10 gave after the learned potential's quench.", "known_error": "It was about 4% under the measured density in 32 chalcogenide glasses and films.", "g_per_cm3": 3.63}, "thermal_conductivity": {"method": "Calculated by the harmonic theory of Allen and Feldman, in r²SCAN+rVV10 without spin, by our plane-wave PAW DFT code. That relaxed the cell's atoms again at its volume, to 0.003 eV/Å, and found its force constants by perturbation theory, at 300 eV and Γ. They were interpolated to 4×4×4 wavevectors, with the long-ranged forces of the Born charges. A mode's diffusivity sums its couplings to the others by the heat flux, and we gave that sum's delta function a Gaussian's standard deviation of 0.51 meV, which is four spacings of the lower half of the modes. The modes have Bose–Einstein statistics, and the structure is frozen at every temperature. Anharmonicity, the long free paths of sound waves, any electrons' heat and a film's interfaces are left out.", "known_error": "It usually reads low, and it failed its check on changes. For about 35 chalcogenide glasses and films at room temperature, it gave a median of about 0.75 of the measured value, and 0.6 to 1.15 for eight in ten. Most bulk selenides read about 0.7, as did Ge₂Sb₂Te₅, the best-measured film, while one laboratory's films and two Te-rich glasses mostly read high. It followed the changes among bulk Ge–Ga–Se glasses, but among like tellurides it did worse than assuming none. Other temperatures are unchecked, and many such glasses soften or crystallise below 600 K.", "at_300_k_w_per_m_k": 0.179, "along_x_y_and_z_at_300_k_w_per_m_k": [0.19, 0.184, 0.164], "by_temperature_w_per_m_k": {"100 K": 0.146, "150 K": 0.163, "200 K": 0.171, "250 K": 0.176, "300 K": 0.179, "400 K": 0.182, "500 K": 0.184, "600 K": 0.185}}, "dielectric_response": {"method": "Perturbation theory in r²SCAN+rVV10 by our DFT code, on one shifted k-point, with the ions' part from the harmonic modes at Γ. One soft mode can dominate that part in a cell.", "known_error": "These weren't checked against measurements, and defect levels in a quenched cell's gap can inflate them. In 99 chalcogenide cells the electronic constant was a median 6% above that of a method in VASP, and the static one 9%. In this cell, the program warned that the k-points may be too few for this response.", "electronic_dielectric_constant": 7.56, "static_dielectric_constant": 20.7, "mean_born_charges_e": {"Ge": 2.62, "S": -1.8, "Sb": 2.38}}, "run_times": ["r²SCAN+rVV10 relaxation, perturbation theory with a field and Allen–Feldman sums in our DFT code (100 atoms): 703 s on 16 vCPUs (AMD EPYC)."]}